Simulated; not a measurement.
{"reaction": "Ru(CO)4(NH3) → Ru(CO)3(NH3) + CO", "what": "Loss of CO from amminetetracarbonylruthenium as a neutral molecule, in the gas", "ligands": {"CO": "carbonyl", "NH3": "ammine"}, "about": "Each species is calculated as one uncharged molecule in vacuum, in its lowest form found, whatever its form in a real solid, liquid or vapour. Molecules are chosen to fill series, and some have never been made.", "series": ["Loss of CO from Ru(CO)4Z (Z neutral) as a neutral molecule, in the gas"], "method": {"program": "The DFT code, in Gaussian basis sets, with all electrons and scalar relativity (X2C).", "structures": "Shapes, conformers and spins were searched with the learned potential OrbMol-v2. The lowest few of each spin were then relaxed in PBE0-D3(BJ), which also gave the harmonic vibrations. That used x2c-TZVPPall on C and H, and the energies' basis on other atoms.", "energies": "Single points on those structures, each with a search for lower electronic states, in x2c-TZVPPall (quadruple zeta from K on) with added diffuse functions, and with no counterpoise correction. Open shells are unrestricted, and so is a singlet where that lowers it. Each species has the spin that is lowest in ωB97M-V, which is the main method. ωB97M(2) is a double hybrid. Its second-order term can fail badly for a partly filled d shell, above all in the first row.", "CCSD(T)": "On restricted Hartree–Fock orbitals, in x2c-TZVPPall, plus MP2's change on going to x2c-QZVPPall with added diffuse functions. Hf to Hg instead have cc-pwCVTZ-PP and cc-pwCVQZ-PP, with core potentials. The valence is correlated, with any shells just under it, and the rest is frozen. It isn't extrapolated to a complete basis.", "thermal_terms": "An ideal gas at 1 bar, of rigid rotors with PBE0-D3(BJ)'s unscaled harmonic vibrations. The entropy of modes under about 100 cm⁻¹ is damped by Grimme's formula. Only one conformer counts, so entropies and free energies of floppy molecules are rough. All the methods share these terms, and the spin–orbit shift.", "charges_and_bond_orders": "Intrinsic charges and spin populations come from the DFT code's own form of intrinsic atomic orbitals, and bond orders are Wiberg–Mayer indices in similar orbitals.", "spin_orbit_coupling": "Its shift is that of self-consistent two-component PBE0, in a triple-zeta basis with spin–orbit core potentials on heavy atoms. A light degenerate radical has its first-order lowering instead, and a free F, Cl or Br atom has its hydride's shift plus that lowering (an atom's from the DFT code's built-in PBE atom)."}, "check_against_measurements": "On 25 measured binding enthalpies of neutral ligands (mostly CO on transition metals, and amines and ethers on group 13), ωB97M-V is off by a mean of 13 kJ/mol (12%), and misses the marks that were set beforehand. Its changes between like molecules are 52% off, and 23 of the 27 clear ones have the right sign. The other methods' mean errors are PBE0-D3(BJ) 14% (a miss), r²SCAN-D4 17% (a miss), ωB97M(2) 27% (a miss), CCSD(T) 9.9% on 18. CCSD(T)'s leaves out 2 cases with a free Cu atom or opposed spins, withheld by a rule made after this check showed that such values can be far off.", "check_of_the_search": "Of 139 random reactions that were searched again, with 2.5 times the effort and other random starts, 0 of 263 species and 2 of 32 saddles came out over 4 kJ/mol lower. The largest fall in a barrier was 41 kJ/mol (13%). The reaction enthalpies moved by a mean of 0.1 kJ/mol (0.04%). That leaves out 1 whose repeat hadn't ended.", "products_less_reactants": {"enthalpy_at_298_K_kJ_per_mol": {"ωB97M-V": 108.3, "PBE0-D3(BJ)": 123.9, "r²SCAN-D4": 131.3, "ωB97M(2)": 114.6, "CCSD(T)": 101.5}, "agreement": "The 5 values agree on its sign. They span 30 kJ/mol, or 27% of ωB97M-V's.", "its_parts_kJ_per_mol": {"ωB97M-V electronic energy": 114.3, "spin–orbit shift": 0.0, "PBE0-D3(BJ) zero-point energy": -8.4, "heating to 298 K": 2.3}, "PBE0-D3(BJ)_entropy_at_298_K_J_per_mol_K": 162, "ωB97M-V_Gibbs_energy_at_1_bar_kJ_per_mol": {"298 K": 60, "500 K": 27, "700 K": -6}, "D3(BJ)_dispersion's_part_of_PBE0's_value_kJ_per_mol": 9.7}, "the_broken_bond_in_PBE0-D3(BJ)": {"ligand": "CO", "distances_Å": {"Ru–C": 1.936}, "bond_order": 0.83, "relaxed_force_constant_N_per_m": 225, "ligand's_intrinsic_charge_e": -0.23, "ligand's_Bader_charge_e": -0.25, "electronic_energy_to_part_the_unrelaxed_fragments_kJ_per_mol": 184, "their_relaxation_afterwards_kJ_per_mol": {"the rest": -52, "the ligand": -2}}, "ceilings_on_the_rate": {"method": "A rough ceiling, as no path was searched: the equilibrium constant, times the rate at which the two products would rejoin if every collision of hard spheres 5 Å across did so, and at most kT/h. A barrier to rejoining, a change of spin or the need to line up makes the real rate lower, perhaps by powers of ten. It's the forward rate alone, in the high-pressure limit, so a small molecule at a reactor's pressure can be far slower, and a surface far faster. The rates aren't checked against measurements, and an error of 10 kJ/mol changes one 8-fold at 300 °C. The methods share their entropies, whose error can be tenfold too, and isn't in the spread.", "200 °C": {"log10_of_the_rate_per_s": {"ωB97M-V": 6.5, "PBE0-D3(BJ)": 4.7, "r²SCAN-D4": 3.9, "ωB97M(2)": 5.8, "CCSD(T)": 7.2}, "spread_across_methods_in_powers_of_ten": 3.3, "in_ωB97M-V": {"set_by": "the products' parting", "ΔH_kJ_per_mol": 107, "log10_of_the_prefactor_of_exp(−ΔH/RT)_per_s": 18.3}}, "300 °C": {"log10_of_the_rate_per_s": {"ωB97M-V": 8.5, "PBE0-D3(BJ)": 7.1, "r²SCAN-D4": 6.4, "ωB97M(2)": 7.9, "CCSD(T)": 9.1}, "spread_across_methods_in_powers_of_ten": 2.7, "in_ωB97M-V": {"set_by": "the products' parting", "ΔH_kJ_per_mol": 106, "log10_of_the_prefactor_of_exp(−ΔH/RT)_per_s": 18.2}}, "400 °C": {"log10_of_the_rate_per_s": {"ωB97M-V": 9.9, "PBE0-D3(BJ)": 8.7, "r²SCAN-D4": 8.2, "ωB97M(2)": 9.5, "CCSD(T)": 10.5}, "spread_across_methods_in_powers_of_ten": 2.3, "in_ωB97M-V": {"set_by": "the products' parting", "ΔH_kJ_per_mol": 105, "log10_of_the_prefactor_of_exp(−ΔH/RT)_per_s": 18.1}}}, "species": [{"species": "Ru(CO)4(NH3)", "name": "amminetetracarbonylruthenium", "formula": "C4H3NO4Ru", "spin": "singlet", "spins_tried": ["singlet", "triplet"], "starts_relaxed": {"by the learned potential": 22, "by DFT, until clearly higher": 5}, "in_PBE0-D3(BJ)": {"bonds_to_the_centre": [{"ligand": "CO", "count": 3, "distances_Å": {"Ru–C": 1.936}, "bond_order": 0.83, "relaxed_force_constant_N_per_m": 225, "ligand's_intrinsic_charge_e": -0.23}, {"ligand": "CO", "count": 1, "distances_Å": {"Ru–C": 1.868}, "bond_order": 1.04, "relaxed_force_constant_N_per_m": 344, "ligand's_intrinsic_charge_e": -0.06}, {"ligand": "NH3", "count": 1, "distances_Å": {"Ru–N": 2.208}, "bond_order": 0.32, "relaxed_force_constant_N_per_m": 137, "ligand's_intrinsic_charge_e": 0.24}], "angles_degrees": {"C–Ru–C": [90, 120], "C–Ru–N": [90, 180]}, "centre's_charge_e": {"intrinsic": 0.51, "Bader": 0.73}, "dipole_moment_D": 5.4, "highest_filled_level_eV": -6.28, "orbital_gap_eV": 4.47, "zero_point_energy_kJ_per_mol": 190.1, "entropy_at_298_K_J_per_mol_K": 450, "strongest_harmonic_infrared_bands_[cm⁻¹,km/mol]": [[399, 130], [602, 136], [2054, 2958], [2080, 458], [2160, 304]], "atoms_Å": "Ru 0.000 0.000 0.000; C 0.354 -0.630 -1.796; O 0.603 -0.992 -2.853; C 1.812 0.390 0.230; O 2.918 0.628 0.369; C -0.450 1.859 0.299; O -0.673 2.966 0.482; C 0.061 -1.228 1.496; O 0.134 -1.943 2.386; N -2.141 -0.465 -0.273; H -2.532 0.052 -1.049; H -2.280 -1.450 -0.458; H -2.675 -0.230 0.554"}}, {"species": "Ru(CO)3(NH3)", "name": "amminetricarbonylruthenium", "formula": "C3H3NO3Ru", "spin": "singlet", "spins_tried": ["singlet", "triplet"], "starts_relaxed": {"by the learned potential": 22, "by DFT, until clearly higher": 2}, "in_PBE0-D3(BJ)": {"bonds_to_the_centre": [{"ligand": "CO", "count": 1, "distances_Å": {"Ru–C": 1.847}, "bond_order": 1.16, "relaxed_force_constant_N_per_m": 360, "ligand's_intrinsic_charge_e": -0.07}, {"ligand": "CO", "count": 2, "distances_Å": {"Ru–C": 1.899}, "bond_order": 1.01, "relaxed_force_constant_N_per_m": 255, "ligand's_intrinsic_charge_e": -0.16}, {"ligand": "NH3", "count": 1, "distances_Å": {"Ru–N": 2.197}, "bond_order": 0.31, "relaxed_force_constant_N_per_m": 130, "ligand's_intrinsic_charge_e": 0.2}], "angles_degrees": {"C–Ru–C": [88, 89, 142], "C–Ru–N": [93, 174]}, "centre's_charge_e": {"intrinsic": 0.2, "Bader": 0.58}, "dipole_moment_D": 6.39, "highest_filled_level_eV": -5.99, "orbital_gap_eV": 4.17, "zero_point_energy_kJ_per_mol": 168.3, "entropy_at_298_K_J_per_mol_K": 414, "strongest_harmonic_infrared_bands_[cm⁻¹,km/mol]": [[442, 66], [1220, 143], [2031, 2062], [2052, 759], [2136, 370]], "atoms_Å": "Ru 0.000 0.000 0.000; C 0.403 0.970 -1.519; O 0.629 1.552 -2.479; C -0.825 1.551 0.722; O -1.112 2.549 1.209; C 1.684 -0.862 -0.166; O 2.783 -1.190 -0.176; N -0.632 -1.264 1.682; H -0.501 -2.251 1.499; H -1.602 -1.121 1.933; H -0.072 -1.031 2.495"}}, {"species": "CO", "name": "carbon monoxide", "formula": "CO", "smiles": "[C-]#[O+]", "spin": "singlet"}], "run_times": ["search over shapes, conformers and spins, with the learned potential OrbMol-v2, 3 runs (2 to 13 atoms): 11 to 69 s each on 4 vCPUs (AMD EPYC, Intel Xeon).", "PBE0-D3(BJ) relaxations and vibrations, in the DFT code, 2 runs (11 to 13 atoms): 236 to 491 s each on 8 vCPUs (AMD EPYC).", "single points in four functionals, with PBE0's charges and bond orders, in the DFT code, 2 runs (11 to 13 atoms): 116 to 162 s each on 8 vCPUs (AMD EPYC).", "PBE0-D3(BJ) relaxations and vibrations, in the DFT code (2 atoms): 6 s on 4 vCPUs (AMD EPYC).", "single points in four functionals, with PBE0's charges and bond orders, in the DFT code (2 atoms): 9 s on 4 vCPUs (AMD EPYC).", "PBE0 single points without and with spin–orbit coupling, in the DFT code, 3 runs (2 to 13 atoms): 3 to 18 s each on 4 vCPUs (AMD EPYC).", "CCSD(T) in a triple-zeta basis, and MP2 in a quadruple-zeta one, in the DFT code, 2 runs (11 to 13 atoms): 113 to 327 s each on 16 vCPUs (AMD EPYC).", "CCSD(T) in a triple-zeta basis, and MP2 in a quadruple-zeta one, in the DFT code (2 atoms): 3 s on 4 vCPUs (AMD EPYC).", "PBE0-D3(BJ) single points of the two unrelaxed fragments, in the DFT code (11 atoms): 26 s on 4 vCPUs (AMD EPYC)."]}